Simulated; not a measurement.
{"formula": "ZrTi2NbN4", "space_group": "P2/m", "property": "relaxed structure and formation energy", "method": {"name": "r²SCAN", "program": "dft", "known_error": "On compounds other than oxides and halides in our tests, it missed measured formation enthalpies by 0.06 eV per atom and volumes by 1.6% on average. Its competing phases and elements may have used any of our builds. Put on one zero, their energies agreed within 0.13 meV per atom in nine of ten, but about one magnetic run in fifty ended in another state."}, "notes": ["A learned potential took the relaxation's first steps, and DFT finished it. No distortion of lower symmetry was looked for, except any that an order of spins or orbitals brings, so the crystal may be unstable against one.", "The hull is built from a list of measured and predicted phases of these elements, in the same method. Most of those were relaxed by a learned potential and then loosely by DFT, which in a few left the potential's cell as it was.", "In our tests the cohesive energies of 22 transition metals missed by 0.4 eV per atom on average, and a compound carries its elements' errors in proportion.", "The states at the Fermi level are averaged over about 0.1 eV.", "A label such as Ti1 counts that element's sites, in the structure's order.", "Our list of phases has no other structure of this formula, so none was compared."], "structure": {"cell": {"a": 5.334, "b": 3.081, "c": 5.383, "beta": 109.41}, "sites": [["Zr", "1a", 0, 0, 0], ["Ti", "1f", 0, 0.5, 0.5], ["Ti", "1g", 0.5, 0, 0.5], ["Nb", "1e", 0.5, 0.5, 0], ["N", "2m", 0.2464, 0, 0.7328], ["N", "2n", 0.2578, 0.5, 0.2682]], "relaxed_in": "r²SCAN", "before_relaxation": {"source": "a calculated one from the Alexandria database", "space_group": "P2/m", "cell": {"a": 5.378, "b": 3.099, "c": 5.411, "beta": 109.49}, "sites": [["Zr", "1a", 0, 0, 0], ["Ti", "1f", 0, 0.5, 0.5], ["Ti", "1g", 0.5, 0, 0.5], ["Nb", "1e", 0.5, 0.5, 0], ["N", "2m", 0.2457, 0, 0.7313], ["N", "2n", 0.259, 0.5, 0.2691]]}}, "values": {"formation_energy_eV_per_atom": -1.712, "energy_above_hull_meV_per_atom": 82, "cohesive_energy_eV_per_atom": 6.79, "band_gap_eV": 0.0, "states_at_fermi_level_per_eV_per_atom": 0.42, "unenhanced_sommerfeld_coefficient_mJ_per_K2_per_mol_of_atoms": 0.99, "density_g_per_cm3": 6.68, "volume_Å3_per_atom": 10.43, "magnetic_order": "none", "dimensions_of_bonding": 3, "is_polar": false, "nearest_neighbours_Å": {"Ti–N": 2.13, "Nb–N": 2.23, "Zr–N": 2.24}, "neighbours": {"Zr": "6 N (4 at 2.24 and 2 at 2.25 Å), 4 Nb at 3.08 Å, 2 Zr at 3.08 Å and 6 Ti at 3.10 Å [ZrN₆ octahedron, angles 87 to 93°]", "Ti1": "6 N at 2.14 Å, 6 Ti at 3.08 Å, 2 Nb at 3.10 Å and 4 Zr at 3.10 Å [TiN₆ octahedron]", "Ti2": "6 N at 2.13 Å, 6 Ti at 3.08 Å, 2 Zr at 3.10 Å and 4 Nb at 3.10 Å [TiN₆ octahedron]", "Nb": "6 N at 2.23 Å, 4 Zr at 3.08 Å, 2 Nb at 3.08 Å and 6 Ti at 3.10 Å [NbN₆ octahedron, angles 87 to 93°]", "N1": "3 Ti (1 at 2.13 and 2 at 2.14 Å), 2 Nb at 2.23 Å and 1 Zr at 2.25 Å", "N2": "3 Ti (2 at 2.13 and 1 at 2.14 Å), 1 Nb at 2.23 Å and 2 Zr at 2.24 Å"}, "lowest_mixture_of_other_formulas": [{"formula": "TiN", "space_group": "Fm-3m", "share_of_atoms": 0.5, "formation_energy_eV_per_atom": -1.943, "structure_is_from": "the Materials Project"}, {"formula": "ZrN", "space_group": "P6_3/mmc", "share_of_atoms": 0.25, "formation_energy_eV_per_atom": -1.953, "structure_is_from": "our own calculations"}, {"formula": "NbN", "space_group": "P-62m", "share_of_atoms": 0.25, "formation_energy_eV_per_atom": -1.338, "structure_is_by_analogy": true}], "energy_above_that_mixture_meV_per_atom": 82}, "notes_on_the_results": {"notes": ["Through its 6 N, Zr shares edges with 2 Zr, 6 Ti and 4 Nb, and corners with 6 Ti. Through its 6 N, Ti1 shares edges with 4 Zr, 6 Ti and 2 Nb, and corners with 6 Nb. Through its 6 N, Ti2 shares edges with 2 Zr, 6 Ti and 4 Nb, and corners with 6 Zr. Through its 6 N, Nb shares edges with 4 Zr, 6 Ti and 2 Nb, and corners with 6 Ti.", "The formation energy is relative to ω-Zr (lower in r²SCAN than its usual form), ω-Ti (lower in r²SCAN than its usual form), bcc Nb and N₂ molecules.", "The ZrN in the mixture lies 16 meV per atom below a measured form, which is in space group Fm-3m (COD 1538058).", "No lower state came from starting with parallel or opposed spins."]}, "run_times": {"relaxation_and_ground_state": ["The learned potential PET-MAD, first guess at the structure, which DFT may not use (8 atoms): 11 s on 4 vCPUs (Intel Xeon).", "r²SCAN single point, 8 runs (8 atoms): from 14 s (384 k-points, light settings) to 27 s (384 k-points, spin-polarised, light settings) on 4 vCPUs (Intel Xeon), summing to 2.7 min.", "r²SCAN single point, 5 runs: from 6 s (8 atoms, 1,008 k-points) to 18 s (16 atoms, 192 k-points, spin-polarised, light settings) on 16 vCPUs, summing to 52 s.", "r²SCAN relaxation, 2 runs (8 atoms): 9 s (420 k-points, 6 steps) and 10 s (1,008 k-points, 5 steps) on 16 vCPUs.", "r²SCAN single point with band energies (8 atoms, 540 k-points, bands at 690 k-points): 12 s on 16 vCPUs (Intel Xeon).", "Together these used 34 vCPU-minutes."]}}